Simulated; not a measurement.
{"formula": "Ag6AlF8", "space_group": "P-3m1", "property": "optical response and colour of a metal", "method": {"name": "r²SCAN", "program": "dft", "known_error": "In our tests on 21 metals, its reflectance near 633 nm missed the measured one by 4 percentage points in the median, but by 19 to 28 in copper, TiN and AuAl₂, and in an earlier test by 38 in VN."}, "notes": ["The spectrum is that of independent particles, without local fields or spin–orbit coupling. The free electrons' damping isn't calculated, but taken as 0.1 eV. The transitions between bands are smeared by 0.1 eV, and their lifetimes, which would smooth peaks and dips, are left out.", "A reflectance is a flat surface's at normal incidence, and the colour is that of its mirror reflection in daylight. They and ε are means over polarisations. The film is free-standing and has that mean ε, and the sunlight is AM1.5G. The sphere is far smaller than the wavelength, and a value for a range is a mean over photon energy. The dip is the lowest clear local minimum from 390 to 750 nm, and its place is only rough.", "r²SCAN puts the filled d bands of Ag too high, so any transitions from them begin too low, in a true metal by some tenths of an eV.", "The lowest plasmon is taken as the first energy at which ε₁ rises through zero with an ε₂ under 2, or under 5 if that zero is sharp. The strongest peak of energy loss can lie far higher."], "structure": {"cell": {"a": 6.694, "c": 5.797}, "sites": [["Ag", "6i", 0.4757, 0.5243, 0.238], ["Al", "1a", 0, 0, 0], ["F", "2d", "1/3", "2/3", 0.5472], ["F", "6i", 0.1275, 0.8725, 0.8204]], "relaxed_in": "r²SCAN", "starting_structure": "a calculated one from the Alexandria database"}, "values": {"unscreened_plasma_energy_of_free_electrons_eV": 2.35, "least_unscreened_plasma_energy_over_polarisations_eV": 1.54, "polarisation_of_plasmon_and_onset": "across c", "lowest_plasmon_eV": 1.45, "interband_onset_eV": 2.76, "width_of_clear_window_above_plasmon_eV": 1.3, "reflectance_percent": {"450 nm": 10, "550 nm": 6, "633 nm": 4, "650 nm": 3}, "permittivity_at_633_nm": {"ε1": 2.1, "ε2": 0.39}, "dip_in_reflectance": {"wavelength_nm": 720, "reflectance_percent": 1}, "interband_ε2": {"0.5 eV": 0.03, "0.75 eV": 0.45, "1 eV": 2.9, "1.25 eV": 1.7, "1.5 eV": 0.61, "2 eV": 0.32, "3 eV": 1.5, "5 eV": 0.82}, "colour_CIELAB": {"L*": 30, "a*": -5, "b*": -13, "C*": 13}, "sunlight_absorbed_by_an_opaque_piece_percent": 75, "daylight_through_a_10_nm_film_percent": 94, "width_of_hyperbolic_range_eV": 0.34, "absorption_of_a_small_sphere_in_water_um2_per_um3": {"400 to 700 nm": 5.3, "700 to 1350 nm": 20}, "mean_interband_ε2_from_800_to_2500_nm": 1.3}, "ground_state": {"method": "r²SCAN", "program": "dft", "energy_above_hull_meV_per_atom": 119, "magnetic_order": "none"}, "notes_on_the_results": {"notes": ["The free electrons' plasma energy is 2.35 eV (2.7 across c and 1.5 along c). The plasmon is given for light polarised across c, where the crystal conducts best. With the transitions between bands, the lowest plasmon lies at 1.45 eV, where that polarisation's ε₁ rises through zero and ε₂, with the free electrons' part, is 0.31. By axis, the lowest plasmons are: 1.45 eV across c and 0.59 eV along c.", "Up to 8 eV, the mean ε₂ of the transitions between bands has local peaks of 3.2 at 1.1 eV, 1.7 at 3.5 eV and 2.1 at 6.7 eV. For light polarised across c, the ε₂ of the transitions between bands first reaches 1 at 2.76 eV. It stays under 1 from the plasmon up to 2.76 eV, which is a clear window of 1.30 eV.", "At 633 nm, depending on the polarisation, it reflects 3% across c and 5% along c, a contrast of 2 points.", "Between 0.5 and 5 eV, a small sphere of it in water absorbs with its most prominent peak at 1.04 eV, where its cross-section for each volume is 68 μm² per μm³ and ε is −3.3 + 1.1i for the polarisation that absorbs most. The sphere's plasmon needs ε₁ near −3.5 and a small ε₂.", "From 0.63 eV to 0.97 eV the crystal is hyperbolic: ε₁ is negative for one polarisation and positive for another, and in both larger in size than ε₂. The loss matters least at 0.71 eV, where ε is −10 + 2.5i across c and 3.0 + 0.69i along c. Its lower end is set by the positive ε₁, and just beyond it ε is 0.83 + 0.98i along c. Its upper end is set by the positive ε₁, and just beyond it ε is 6.9 + 7.3i along c.", "The remaining notes are on the crystal's structure and ground state.", "The ground state's Fermi level lies about 1.3 eV above a gap of about 0.4 eV, with 1 electron between them for every 15 atoms."]}, "run_times": {"this_property": ["r²SCAN single point with independent-particle optics (15 atoms, 384 k-points, 156 bands, k·p interpolation between the k-points): 4.2 min on 4 vCPUs (Intel Xeon)."]}}